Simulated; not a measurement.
{"material": "amorphous SiO₂/largely crystalline HfO₂ with an oxide layer of 75% Ba and 25% Lu", "family": "dipole layers between amorphous silica and largely crystalline hafnia", "design": {"dopant": "Ba", "codopant": "Lu", "share": 25}, "added_cations_1e14_per_cm2": {"Ba": 5.44, "Lu": 1.81}, "method": "Learned potentials made this structure. NEP89 quenched the two films, and PET-MAD relaxed them, and then, with every mass set to 25 u, melted the middle of the stack at 5000 K, held it at 3200 K for 4.5 ps, cooled it to 1400 K in 9 ps and then to 100 K, and relaxed it. r²SCAN at 500 eV (PAW, Γ point, dipole correction) then relaxed it for up to 12 steps, towards 0.12 eV/Å. Atoms tagged 0 stayed where the potentials put them, and those tagged 2 moved as one body. The undoped stacks' and crystalline oxides' values were calculated beforehand in the DFT code, with the same PAW files. A threshold shift is the vacuum step of a blank, which is the same stack with a layer of HfO₂, less this stack's.", "check_against_measurements": "This method missed its check: for six elements, differences between mean shifts were 0.32 V off, where 0.25 was allowed and predicting no change gives 0.44. That supports a large change's direction, and not its size. The other quantities are unchecked. No measured shift was compared for Ba. No measured shift was compared for Lu.", "limits": "There is no silicon channel, gate metal or fixed charge, and the layer was put at the interface by hand. The potentials have no explicit long-range electrostatics. PET-MAD's energies favour large dipoles more than r²SCAN's do, so it probably exaggerates differences between layers. The slab's free faces can set its gap. The melt's height is fixed by an assumed volume for each oxide, which the added thickness mostly repeats.", "note": "This is one small glass. Its step scatters from glass to glass by 0.6 to 1.2 V, depending on the layer, so only the mean of many is a prediction. A state's shares are as the DFT code divides it among the atoms, and another division would give other shares.", "zero_of_the_shifts": "The blank only adds HfO₂ to HfO₂, which should shift nothing, yet its vacuum step lies 0.26 ± 0.05 V from that of the stack with no layer, for an unknown cause. So the zero of these shifts is unsure by about that much, and those from the blank were mostly more negative than the measured ones.", "threshold_shift_of_all_cells_V": {"mean": -1.091, "standard_error": 0.083, "cells": 128, "mean_from_the_stack_with_no_layer": -0.827}, "r2SCAN": {"vacuum_step_hafnia_less_silica_eV": 1.005, "slab_gap_eV": 3.178, "highest_filled_state_shares": {"O": 0.88, "Si": 0.0, "Hf": 0.02, "Lu": 0.08, "Ba": 0.02}, "lowest_empty_state_shares": {"O": 0.7, "Si": 0.27, "Hf": 0.0, "Lu": 0.0, "Ba": 0.03}, "threshold_shift_V": -2.012, "largest_force_left_eV_per_angstrom": 0.067, "dopants": {"Ba": {"effective_coordination_number": 4.97, "oxygen_bond_angstrom": 2.684, "share_of_its_oxygens_on_Si": 0.61, "share_of_its_oxygens_on_Hf": 0.39}, "Lu": {"effective_coordination_number": 6.03, "oxygen_bond_angstrom": 2.229, "share_of_its_oxygens_on_Si": 0.3, "share_of_its_oxygens_on_Hf": 0.7}}, "Si_O_Si_bridges": 45, "oxygens_on_one_Si": 7, "O_O_bonds": 0}, "structure_from_the_learned_potentials": {"cell_angstrom": [10.5, 10.5, 30.0], "elements": "O Si O Si O O O O O O Si O Si O O O O Si O Si O O O Si O O Si O O O O Si Si Si O O Si O Si O O O O O O O Si Si Si O Si O Si Si O Si O O O O Si O Si Si O O O O O O Si O O Hf O O Hf Hf Hf Hf O Hf O O Hf O Hf Hf Hf Hf O Hf O O O Hf O O Hf Hf O O O O O O O O O O O Hf Hf O O O O O Hf O Hf Hf O Hf Hf O O O Hf O O O O O O O Hf O O O O O O O Lu O Ba Ba Lu Ba O O Ba O O O Ba O O O Ba", "tags": "01110011101001001010010001100110000011100011000111010000011110111111101121121222211212222111122112211222212212121121222121121112222112111112121111111111111111111", "positions_angstrom": [[3.092, 1.121, 7.828], [8.525, 10.07, 13.808], [6.495, 5.197, 12.388], [6.858, 9.25, 11.442], [2.183, 6.984, 6.037], [3.866, 6.94, 8.077], [1.73, 1.999, 10.089], [8.634, 4.051, 13.335], [9.844, 9.793, 14.678], [9.058, 6.115, 8.746], [1.979, 8.985, 12.542], [5.565, 9.463, 7.669], [1.804, 0.98, 8.793], [8.324, 4.473, 10.61], [3.583, 2.873, 6.014], [0.832, 9.074, 6.675], [0.054, 4.19, 9.227], [8.568, 6.41, 7.235], [2.13, 10.192, 9.742], [7.041, 9.083, 8.231], [3.903, 4.361, 8.311], [10.322, 4.168, 16.827], [1.005, 6.893, 8.348], [4.42, 4.039, 6.797], [9.868, 6.897, 6.346], [5.647, 10.135, 12.106], [4.403, 0.215, 12.951], [9.535, 0.22, 5.667], [8.294, 2.97, 8.296], [7.024, 2.629, 11.878], [2.463, 7.983, 11.309], [8.001, 0.454, 6.2], [0.483, 0.132, 6.402], [3.167, 1.306, 6.223], [6.786, 10.088, 5.462], [8.024, 4.979, 6.613], [1.849, 6.466, 11.299], [5.112, 5.949, 10.282], [3.02, 5.97, 13.95], [7.524, 7.674, 7.477], [7.779, 2.079, 6.021], [0.487, 0.898, 7.849], [7.085, 8.703, 9.808], [4.339, 6.307, 12.987], [7.997, 10.326, 7.729], [5.934, 3.531, 7.003], [3.774, 6.914, 6.433], [9.122, 3.441, 9.636], [2.273, 0.773, 11.043], [0.666, 8.24, 12.979], [7.532, 3.424, 6.945], [3.019, 4.657, 14.835], [3.947, 5.738, 9.184], [5.308, 9.598, 6.072], [4.627, 8.132, 5.721], [0.841, 7.464, 6.824], [4.285, 0.281, 5.655], [6.188, 7.755, 11.911], [3.62, 1.129, 11.793], [8.778, 1.038, 13.027], [8.159, 1.496, 11.586], [4.343, 5.45, 5.969], [0.077, 5.828, 9.242], [5.488, 6.331, 11.83], [9.337, 2.127, 10.595], [0.287, 6.446, 10.74], [1.89, 5.696, 12.712], [2.605, 5.651, 10.117], [3.319, 9.48, 13.305], [1.712, 0.873, 5.59], [7.683, 4.152, 12.09], [2.633, 7.282, 14.818], [3.728, 3.08, 22.532], [6.578, 8.144, 18.892], [2.834, 7.078, 18.658], [8.928, 8.326, 24.486], [1.225, 8.297, 18.965], [10.225, 3.075, 24.114], [2.314, 8.327, 23.013], [4.977, 3.075, 24.116], [6.449, 10.075, 22.724], [9.615, 2.523, 17.52], [7.222, 10.023, 14.71], [8.977, 6.574, 22.528], [8.962, 9.913, 20.372], [8.928, 1.328, 24.486], [10.225, 6.574, 24.114], [10.226, 10.074, 24.115], [7.562, 1.325, 23.01], [9.255, 6.007, 16.99], [2.538, 8.363, 20.887], [3.894, 2.964, 20.245], [4.661, 0.941, 14.315], [8.977, 10.074, 22.529], [3.679, 8.328, 24.489], [6.762, 4.811, 18.77], [7.956, 9.654, 18.627], [3.679, 4.832, 24.49], [2.313, 4.828, 23.014], [3.834, 6.762, 20.349], [3.095, 4.884, 20.723], [0.869, 4.825, 24.536], [3.679, 1.328, 24.489], [8.928, 4.827, 24.487], [1.2, 6.577, 22.725], [7.383, 5.132, 16.801], [8.979, 3.076, 22.528], [6.122, 8.324, 24.534], [10.447, 2.302, 19.398], [6.45, 3.075, 22.725], [2.752, 2.691, 18.626], [4.976, 10.074, 24.115], [1.521, 1.158, 18.854], [7.771, 8.288, 20.879], [6.121, 1.325, 24.537], [5.71, 8.318, 17.156], [1.199, 3.076, 22.727], [1.2, 10.077, 22.726], [7.563, 4.825, 23.011], [8.231, 1.277, 20.89], [2.312, 1.327, 23.014], [9.322, 6.509, 20.404], [10.35, 8.22, 20.547], [7.562, 8.326, 23.011], [3.888, 10.193, 20.481], [0.084, 6.606, 18.49], [4.996, 1.274, 20.372], [3.728, 10.076, 22.53], [4.976, 6.574, 24.114], [6.449, 6.575, 22.724], [3.728, 6.578, 22.53], [7.653, 4.812, 20.801], [8.044, 6.594, 18.791], [0.87, 8.326, 24.538], [8.143, 3.299, 18.715], [2.394, 1.281, 20.858], [9.071, 3.224, 20.519], [10.28, 4.814, 20.613], [0.99, 8.794, 16.957], [0.87, 1.325, 24.538], [5.088, 8.654, 20.158], [6.121, 4.824, 24.536], [5.535, 6.328, 19.375], [2.774, 10.03, 18.751], [0.438, 7.901, 15.072], [10.241, 5.999, 15.199], [2.357, 4.91, 17.435], [3.604, 9.437, 16.287], [9.419, 9.921, 16.919], [9.963, 9.113, 10.481], [8.22, 9.02, 12.495], [7.666, 0.202, 10.803], [6.699, 2.281, 14.983], [0.017, 10.152, 19.04], [8.48, 1.37, 16.454], [1.304, 10.466, 12.058], [0.421, 3.776, 14.22], [0.694, 1.325, 17.021], [8.878, 7.877, 16.34], [5.17, 3.718, 18.933], [6.709, 7.448, 15.006]]}, "structure_after_r2SCAN": {"cell_angstrom": [10.5, 10.5, 30.0], "elements": "O Si O Si O O O O O O Si O Si O O O O Si O Si O O O Si O O Si O O O O Si Si Si O O Si O Si O O O O O O O Si Si Si O Si O Si Si O Si O O O O Si O Si Si O O O O O O Si O O Hf O O Hf Hf Hf Hf O Hf O O Hf O Hf Hf Hf Hf O Hf O O O Hf O O Hf Hf O O O O O O O O O O O Hf Hf O O O O O Hf O Hf Hf O Hf Hf O O O Hf O O O O O O O Hf O O O O O O O Lu O Ba Ba Lu Ba O O Ba O O O Ba O O O Ba", "tags": "01110011101001001010010001100110000011100011000111010000011110111111101121121222211212222111122112211222212212121121222121121112222112111112121111111111111111111", "positions_angstrom": [[3.092, 1.121, 7.828], [8.561, 9.973, 13.784], [6.529, 5.119, 12.328], [6.899, 9.188, 11.434], [2.183, 6.984, 6.037], [3.866, 6.94, 8.077], [1.76, 1.96, 10.11], [8.635, 3.923, 13.339], [9.876, 9.628, 14.625], [9.058, 6.115, 8.746], [2.05, 8.887, 12.52], [5.565, 9.463, 7.669], [1.804, 0.98, 8.793], [8.389, 4.427, 10.622], [3.583, 2.873, 6.014], [0.832, 9.074, 6.675], [0.062, 4.163, 9.161], [8.568, 6.41, 7.235], [2.139, 10.164, 9.696], [7.041, 9.083, 8.231], [3.903, 4.361, 8.311], [10.47, 3.958, 16.694], [1.005, 6.893, 8.348], [4.42, 4.039, 6.797], [9.868, 6.897, 6.346], [5.689, 10.083, 12.066], [4.456, 0.145, 12.936], [9.535, 0.22, 5.667], [8.294, 2.97, 8.296], [7.071, 2.546, 11.801], [2.518, 7.91, 11.258], [8.001, 0.454, 6.2], [0.483, 0.132, 6.402], [3.167, 1.306, 6.223], [6.786, 10.088, 5.462], [8.024, 4.979, 6.613], [1.864, 6.407, 11.295], [5.137, 5.924, 10.242], [3.077, 5.854, 13.899], [7.524, 7.674, 7.477], [7.779, 2.079, 6.021], [0.487, 0.898, 7.849], [7.074, 8.668, 9.784], [4.375, 6.225, 12.93], [7.997, 10.326, 7.729], [5.934, 3.531, 7.003], [3.774, 6.914, 6.433], [9.153, 3.4, 9.631], [2.312, 0.702, 11.033], [0.728, 8.115, 12.905], [7.532, 3.424, 6.945], [3.106, 4.539, 14.772], [3.947, 5.738, 9.184], [5.308, 9.598, 6.072], [4.627, 8.132, 5.721], [0.841, 7.464, 6.824], [4.285, 0.281, 5.655], [6.239, 7.688, 11.884], [3.669, 1.05, 11.762], [8.84, 0.943, 12.993], [8.222, 1.422, 11.562], [4.343, 5.45, 5.969], [0.08, 5.8, 9.229], [5.531, 6.27, 11.799], [9.39, 2.069, 10.555], [0.3, 6.373, 10.735], [1.94, 5.576, 12.664], [2.599, 5.609, 10.082], [3.39, 9.389, 13.265], [1.712, 0.873, 5.59], [7.71, 4.059, 12.083], [2.669, 7.176, 14.723], [3.865, 2.812, 22.459], [6.718, 7.884, 18.831], [2.983, 6.836, 18.582], [9.066, 8.058, 24.413], [1.363, 8.038, 18.91], [10.362, 2.807, 24.042], [2.451, 8.06, 22.941], [5.114, 2.808, 24.043], [6.586, 9.808, 22.651], [9.797, 2.315, 17.432], [7.222, 9.923, 14.622], [9.115, 6.307, 22.456], [9.094, 9.644, 20.316], [9.065, 1.06, 24.413], [10.362, 6.307, 24.041], [10.364, 9.807, 24.042], [7.699, 1.058, 22.938], [9.378, 5.784, 16.922], [2.671, 8.101, 20.809], [4.044, 2.696, 20.167], [4.682, 0.886, 14.293], [9.114, 9.806, 22.456], [3.816, 8.061, 24.417], [6.902, 4.566, 18.701], [8.092, 9.406, 18.565], [3.816, 4.564, 24.418], [2.45, 4.561, 22.942], [3.979, 6.512, 20.276], [3.259, 4.624, 20.606], [1.006, 4.558, 24.464], [3.816, 1.061, 24.416], [9.066, 4.559, 24.414], [1.337, 6.31, 22.653], [7.497, 4.92, 16.704], [9.116, 2.808, 22.455], [6.259, 8.057, 24.462], [10.604, 2.087, 19.314], [6.588, 2.807, 22.653], [2.918, 2.419, 18.536], [5.114, 9.807, 24.043], [1.662, 0.91, 18.809], [7.902, 8.016, 20.8], [6.258, 1.057, 24.464], [5.853, 8.054, 17.082], [1.337, 2.808, 22.654], [1.337, 9.81, 22.653], [7.7, 4.558, 22.938], [8.378, 1.016, 20.803], [2.449, 1.059, 22.942], [9.456, 6.238, 20.348], [10.485, 7.947, 20.474], [7.699, 8.058, 22.938], [4.022, 9.927, 20.42], [0.231, 6.343, 18.4], [5.132, 1.002, 20.283], [3.865, 9.809, 22.458], [5.113, 6.307, 24.042], [6.586, 6.307, 22.651], [3.866, 6.311, 22.458], [7.786, 4.548, 20.715], [8.19, 6.341, 18.71], [1.008, 8.058, 24.466], [8.314, 3.082, 18.603], [2.533, 1.026, 20.778], [9.196, 2.956, 20.442], [10.413, 4.548, 20.547], [1.104, 8.571, 16.896], [1.008, 1.057, 24.466], [5.225, 8.4, 20.074], [6.258, 4.557, 24.464], [5.676, 6.072, 19.3], [2.903, 9.768, 18.686], [0.484, 7.731, 15.019], [10.288, 5.824, 15.068], [2.486, 4.664, 17.432], [3.721, 9.217, 16.273], [9.565, 9.723, 16.927], [10.009, 9.008, 10.54], [8.271, 8.935, 12.452], [7.73, 0.129, 10.78], [6.769, 2.14, 15.083], [0.162, 9.913, 19.012], [8.642, 1.165, 16.386], [1.363, 10.369, 12.04], [0.503, 3.632, 14.133], [0.835, 1.066, 16.963], [9.009, 7.678, 16.299], [5.333, 3.446, 18.851], [6.863, 7.249, 14.958]]}, "run_times": ["melt and quench of 2 cells with the learned potential PET-MAD, 64 runs (161 atoms): 1,954 to 5,116 s each on 4 vCPUs (AMD EPYC, Intel Xeon).", "r²SCAN relaxation, 128 runs (161 atoms): 110 to 1,022 s each on 16 vCPUs (AMD EPYC, Intel Xeon).", "HSE06 single point, 4 runs (161 atoms): 421 to 685 s each on 16 vCPUs (AMD EPYC, Intel Xeon)."]}